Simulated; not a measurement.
{"title": "The residual resistivity of CoSi2 (fluorite) with vacancies on sites of Si, 5.8 for each 100 of all its sites, which is 9% of its Si sites", "composition, at.%": {"Co": 35.4, "Si": 64.6}, "the perfect crystal": "CoSi2 (fluorite), Fm-3m (225)", "series": ["The residual resistivity of CoSi2 (fluorite) with vacancies on sites of Si", "The residual resistivity of CoSi2 (fluorite) with defects, about 6 for each 100 of all the crystal's sites", "The residual resistivity of silicides with vacancies on sites of Si, about 6 for each 100 of all the crystal's sites"], "method": "The Kubo–Greenwood formula, summed by our own script on the levels and velocities of plane-wave PAW DFT in VASP 6.6.1, in r²SCAN, PBEsol and LDA, all on structures that PBEsol relaxed at 400 eV on 2×2×2 k-points. Each method has one self-consistent run on each cell, on 8 other inequivalent k-points, at 400 eV, with a Gaussian smearing of 0.1 eV and the PBE PAW datasets Si and Co. These cells have no spin, since PBEsol, begun with parallel moments, had kept none over 0.15 μB by the end of its relaxation, though its iterations can lose weak ones. A periodic cell conducts perfectly by itself, so each one's conductivity, as a mean over directions, was summed with an added scattering rate η of 0.1 to 0.5 eV (a Lorentzian's half width), and fitted to 1/(ρ + aη) + cη. The result is the cells' mean ρ, and the extrapolation is our own. The atoms are at rest, so it leaves out phonons, as well as grain boundaries, surfaces, spin–orbit coupling and localisation beyond the cell.", "structures found by": "Three supercells of different shapes each had 69 Co and 138 Si sites. In each, 12 random Si atoms were taken out. Each cell was shaken and relaxed on the learned potential PET-MAD, and PBEsol then relaxed its atoms and its cell. The disorder is frozen in, and wasn't annealed. We didn't calculate whether the crystal would hold so much, or would hold it in this form, so a real film may instead have other defects, clusters or a second phase.", "our tests": "We compared about 680 of our results with about 3 defects for each 100 sites, in PBEsol, with the dilute limit by another method and program, which they needn't match exactly. In hosts with ample carriers, about 530 defects with no spin gave a median of 0.99 times that limit, with four fifths between 0.78 and 1.22 times, and all between 0.3 and 2.5. Another 70 weak scatterers, whose limit is under 5 µΩ·cm, gave 0.8 to 2.3 times, and 34 that were run with spin 0.2 to 1.9. In semimetals and other hosts with few carriers, 46 gave 0.1 to 3.3 times. That leaves out the cases that we call unresolved and ten whose guests lay in another place, and no larger amount was compared. The functionals share these errors, so their spread is no bound on them.", "lab check": "This method narrowly passed its lab check on crystals. r²SCAN (or PBEsol, for three with moments) was off by a factor of 1.32 on average, where our limit for passing is 1.35, against the measured residual resistivities of 21 crystals with 2 to 26% of vacancies or solutes. It gave 0.6 to 1.3 times the measured value, but 3.5 times for one nitride whose perfect crystal is unstable. It put in the right order all ten pairs that differ only in amount, and whose measured values differ by over 20%. None had interstitials or exchanged atoms, and none was of NiAl, TiN, Ru, Mo, Rh or Ir.", "results": {"r²SCAN": {"the residual resistivity, in µΩ·cm": 117, "the same from each cell alone, µΩ·cm": [105, 105, 141], "the same from η of 0.2 to 0.6 eV, µΩ·cm": 118, "the same for the perfect crystal, which should give zero, µΩ·cm": 0.3, "states at the Fermi level, per eV and atom": 0.36, "the perfect crystal's states there": 0.31}, "PBEsol": {"the residual resistivity, in µΩ·cm": 111, "the same from each cell alone, µΩ·cm": [99.5, 99.4, 134], "the same from η of 0.2 to 0.6 eV, µΩ·cm": 113, "the same for the perfect crystal, which should give zero, µΩ·cm": 0.4, "states at the Fermi level, per eV and atom": 0.39, "the perfect crystal's states there": 0.34}, "LDA": {"the residual resistivity, in µΩ·cm": 109, "the same from each cell alone, µΩ·cm": [98.4, 98.5, 132], "the same from η of 0.2 to 0.6 eV, µΩ·cm": 111, "the same for the perfect crystal, which should give zero, µΩ·cm": 0.4, "states at the Fermi level, per eV and atom": 0.39, "the perfect crystal's states there": 0.34}}, "the methods' range, as % of their mean": 7, "the resistivity over the number of defects for each 100 of all the sites, µΩ·cm": {"r²SCAN": 20, "PBEsol": 19, "LDA": 19}, "each element's rough share of the states at the Fermi level within the atoms' spheres, in r²SCAN, %": {"Co": 81, "Si": 19}, "the relaxed cells, in PBEsol": {"density, g/cm³": 5.05, "the perfect crystal's density, g/cm³": 5.09, "swelling over the perfect crystal with as many sites, % by volume (unsure by 0.5 points or more)": -3.4, "the largest principal strain of any cell against the perfect crystal, at equal volumes, % (unsure by up to 2 points)": 0.9, "rms move of the atoms from their sites, Å": 0.2, "shortest and typical distance from an atom of the first element to the nearest of the second, Å": {"Co–Co": [2.33, 3.47], "Co–Si": [2.17, 2.26], "Si–Si": [2.45, 2.55]}}, "the first cell": {"vectors, Å": [[5.239, -7.861, 7.839], [-10.539, -7.956, -2.668], [7.839, -7.924, -10.503]], "atoms, Å": [["Si", 1.36, -14.47, -9.34], ["Si", 3.93, -11.92, -6.58], ["Si", 3.93, -11.89, -9.21], ["Si", 6.62, -9.34, -6.65], ["Si", 6.49, -9.32, -9.33], ["Si", -1.37, -14.57, -9.23], ["Si", 1.29, -17.11, -6.64], ["Si", 3.89, -14.58, -3.98], ["Si", 3.93, -14.56, -6.57], ["Si", 6.6, -11.96, -3.98], ["Si", 6.6, -11.93, -6.61], ["Si", -1.35, -17.2, -6.57], ["Si", -1.35, -17.2, -9.31], ["Si", 1.25, -14.51, -6.66], ["Si", 3.87, -17.2, -3.96], ["Si", 6.41, -14.59, -1.19], ["Si", 6.53, -14.54, -4.01], ["Si", 9.17, -11.89, -1.26], ["Si", 9.19, -11.88, -3.96], ["Si", 1.26, -17.21, -3.96], ["Si", 6.41, -17.16, -1.26], ["Si", 4.0, -6.62, -6.58], ["Si", 9.12, -14.51, -1.31], ["Si", 1.28, -19.77, -4.02], ["Si", 3.87, -17.19, -1.33], ["Si", 1.38, -9.24, -6.54], ["Si", -1.36, -14.54, -6.65], ["Si", 1.21, -11.81, -4.04], ["Si", 1.24, -11.87, -6.61], ["Si", 3.93, -9.28, -3.96], ["Si", 3.96, -9.26, -6.55], ["Si", -3.95, -14.55, -6.67], ["Si", -3.94, -14.63, -9.27], ["Si", -1.33, -11.94, -6.66], ["Si", 1.27, -14.55, -3.95], ["Si", 3.89, -11.9, -1.34], ["Si", 3.9, -11.91, -3.95], ["Si", 6.55, -9.21, -1.34], ["Si", 6.55, -9.27, -3.93], ["Si", -1.37, -14.51, -4.0], ["Si", 1.35, -17.28, -1.18], ["Si", 4.0, -14.25, 1.47], ["Si", 3.88, -14.56, -1.32], ["Si", 6.53, -11.81, 1.38], ["Si", 6.51, -11.9, -1.33], ["Si", -1.41, -17.25, -1.28], ["Si", -1.32, -17.23, -3.91], ["Si", 1.22, -14.6, -1.27], ["Si", 1.22, -6.58, -6.45], ["Si", -6.46, -11.95, -6.69], ["Si", 9.09, -11.85, 1.33], ["Si", -4.05, -9.18, -6.49], ["Si", -3.88, -11.7, -6.73], ["Si", -1.38, -9.19, -3.93], ["Si", 1.24, -6.6, -3.93], ["Si", -1.36, -11.87, -4.01], ["Si", 1.17, -9.28, -1.28], ["Si", 1.23, -9.19, -3.93], ["Si", 3.85, -6.56, -1.39], ["Si", 4.02, -6.5, -4.04], ["Si", -4.05, -11.79, -4.08], ["Si", -1.36, -14.51, -1.36], ["Si", 1.3, -11.94, 1.3], ["Si", 1.26, -11.9, -1.3], ["Si", 3.93, -9.12, 1.21], ["Si", 3.9, -9.23, -1.37], ["Si", -3.94, -14.43, -1.37], ["Si", -3.99, -14.52, -4.01], ["Si", -1.33, -11.85, -1.36], ["Si", 1.12, -14.42, 1.43], ["Si", 3.49, -11.68, 3.81], ["Si", 3.85, -11.75, 1.3], ["Si", 6.43, -9.12, 3.83], ["Si", 6.53, -9.2, 1.31], ["Si", -1.46, -14.6, 1.19], ["Si", -6.75, -9.37, -3.87], ["Si", -3.95, -9.12, -4.02], ["Si", -1.37, -6.4, -1.3], ["Si", -1.67, -6.45, -3.85], ["Si", 1.25, -3.93, -1.49], ["Si", -4.0, -11.88, -1.39], ["Si", -1.2, -9.1, 1.33], ["Si", -1.35, -9.29, -1.31], ["Si", 1.29, -6.58, 1.23], ["Si", 1.26, -6.54, -1.36], ["Si", -6.66, -11.9, -1.33], ["Si", -6.69, -11.88, -4.01], ["Si", -3.96, -9.21, -1.35], ["Si", 1.25, -9.43, 4.08], ["Si", 3.83, -6.47, 3.84], ["Si", 3.83, -6.52, 1.23], ["Si", -3.97, -11.85, 1.27], ["Si", -1.25, -14.47, 3.71], ["Si", 3.85, -9.15, 6.36], ["Si", 3.81, -9.11, 3.77], ["Si", -3.9, -14.59, 3.77], ["Si", -3.99, -14.52, 1.21], ["Si", -1.13, -11.91, 3.97], ["Si", 1.24, -1.41, -1.4], ["Si", -6.55, -6.61, -1.39], ["Si", -6.66, -9.31, -1.38], ["Si", 3.92, -14.48, -9.28], ["Si", -3.96, -6.71, -1.51], ["Si", 6.46, -11.86, -9.25], ["Si", -1.28, -3.9, -1.36], ["Si", -9.24, -9.18, -1.38], ["Si", -3.86, -9.26, 1.24], ["Si", 6.6, -14.61, -6.61], ["Si", -1.21, -6.59, 1.32], ["Si", 9.18, -11.79, -6.54], ["Si", 1.27, -17.12, -9.25], ["Si", -3.91, -11.87, 3.81], ["Si", 6.5, -17.29, -3.9], ["Si", -1.21, -9.36, 3.95], ["Si", 9.11, -14.51, -3.86], ["Si", 1.26, -19.81, -6.62], ["Si", -6.62, -11.88, 1.24], ["Si", 3.99, -17.22, -6.72], ["Si", 6.38, -19.87, -3.98], ["Si", 3.92, -9.28, -9.2], ["Si", 9.09, -17.03, -3.97], ["Si", 1.29, -22.41, -3.99], ["Si", 11.71, -14.48, -4.05], ["Si", 3.85, -19.82, -4.04], ["Si", -1.43, -14.53, -11.88], ["Si", 1.39, -11.92, -9.24], ["Co", -0.04, -15.8, -10.58], ["Co", 2.79, -13.08, -10.76], ["Co", 5.09, -10.63, -10.69], ["Co", -0.03, -18.45, -7.91], ["Co", 2.64, -15.82, -7.98], ["Co", 5.24, -13.25, -7.89], ["Co", 7.93, -10.64, -8.05], ["Co", 2.61, -18.46, -5.4], ["Co", 5.26, -15.97, -5.29], ["Co", 7.96, -13.29, -5.36], ["Co", 5.11, -18.59, -2.58], ["Co", 7.72, -15.85, -2.57], ["Co", 10.48, -13.18, -2.61], ["Co", -2.69, -13.15, -10.43], ["Co", -2.66, -15.97, -7.93], ["Co", -0.06, -13.18, -8.04], ["Co", 2.62, -10.58, -7.87], ["Co", 5.28, -7.99, -7.92], ["Co", -0.05, -15.85, -5.28], ["Co", 2.54, -13.21, -5.29], ["Co", 5.28, -10.62, -5.27], ["Co", 0.03, -18.59, -2.53], ["Co", 2.56, -15.89, -2.61], ["Co", 5.22, -13.27, -2.65], ["Co", 7.88, -10.59, -2.6], ["Co", 4.95, -15.95, 0.3], ["Co", 7.78, -13.2, 0.04], ["Co", -5.08, -13.1, -8.09], ["Co", -2.17, -9.98, -7.24], ["Co", -2.69, -13.17, -5.34], ["Co", -0.19, -10.38, -5.42], ["Co", 2.64, -7.89, -5.23], ["Co", -2.66, -15.86, -2.65], ["Co", -0.03, -13.18, -2.67], ["Co", 2.53, -10.56, -2.64], ["Co", 5.22, -7.87, -2.66], ["Co", -0.16, -15.93, 0.05], ["Co", 2.6, -13.27, 0.04], ["Co", 5.23, -10.54, -0.02], ["Co", 5.18, -12.92, 2.83], ["Co", 7.78, -10.56, 2.79], ["Co", -5.44, -10.47, -5.35], ["Co", -2.43, -8.03, -5.52], ["Co", -5.34, -13.18, -2.72], ["Co", -2.68, -10.55, -2.7], ["Co", -0.17, -7.82, -2.62], ["Co", 2.58, -5.2, -2.8], ["Co", -2.58, -13.07, 0.02], ["Co", -0.13, -10.67, 0.14], ["Co", 2.51, -7.94, -0.07], ["Co", -2.61, -16.01, 2.45], ["Co", -0.65, -12.72, 1.96], ["Co", 2.35, -10.28, 2.34], ["Co", 5.19, -7.77, 2.53], ["Co", 5.14, -10.56, 4.97], ["Co", -8.14, -10.74, -2.57], ["Co", -5.36, -8.0, -2.7], ["Co", -2.94, -4.92, -2.4], ["Co", -5.29, -10.56, -0.05], ["Co", -2.57, -7.85, -0.05], ["Co", 0.07, -5.12, 0.03], ["Co", -5.29, -13.22, 2.53], ["Co", -2.38, -10.69, 2.44], ["Co", 0.21, -7.96, 2.68], ["Co", 2.44, -5.21, 2.58], ["Co", -2.67, -13.22, 5.11], ["Co", 0.21, -10.85, 5.52], ["Co", 2.44, -7.77, 5.08], ["Co", 5.2, -7.87, 7.74]]}, "run_times": ["relaxations with the learned potential PET-MAD, and not DFT, 4 runs (195 to 207 atoms): 48 to 119 s each on 4 vCPUs (AMD EPYC).", "PBEsol test for moments, in VASP, 4 runs (195 to 207 atoms): 1,957 to 5,172 s each on 32 vCPUs (AMD EPYC).", "PBEsol relaxation, in VASP, 7 runs (195 to 207 atoms): 724 to 3,886 s each on 32 vCPUs (AMD EPYC).", "r²SCAN single point with optical matrix elements, in VASP, 6 runs (195 to 207 atoms): 1,661 to 6,652 s each on 32 vCPUs (AMD EPYC, Intel Xeon).", "PBEsol single point with optical matrix elements, in VASP, 6 runs (195 to 207 atoms): 1,045 to 1,927 s each on 32 vCPUs (AMD EPYC, Intel Xeon).", "LDA single point with optical matrix elements, in VASP, 6 runs (195 to 207 atoms): 1,240 to 2,208 s each on 32 vCPUs (AMD EPYC, Intel Xeon)."]}